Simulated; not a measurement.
{"formula": "RaTiTeO6", "space_group": "P-31c", "property": "relaxed structure and formation energy", "method": {"name": "r²SCAN", "program": "dft", "known_error": "On oxides and halides in our tests, it missed measured formation enthalpies by 0.07 eV per atom and volumes by 1% on average."}, "notes": ["A learned potential took the relaxation's first steps, and DFT finished it. No distortion of lower symmetry was looked for, except any that an order of spins or orbitals brings, so the crystal may be unstable against one.", "The values with spin–orbit coupling rest on a further run, with no atom moved. All the others leave it out.", "The hull is built from a list of measured and predicted phases of these elements, in the same method. Most of those were relaxed by a learned potential and then loosely by DFT, which in a few left the potential's cell as it was.", "In our tests the cohesive energies of 22 transition metals missed by 0.4 eV per atom on average, and a compound carries its elements' errors in proportion.", "Our list of phases has no other structure of this formula, so none was compared.", "Nearly all the compounds of Ra from which the hull is built are copies of like elements' compounds, so a missing competing phase is likelier than usual.", "Radium has no stable isotope, so this crystal is radioactive.", "The gap in r²SCAN is typically 20 to 30% too narrow, by our tests."], "structure": {"cell": {"a": 5.249, "c": 11.852}, "sites": [["Ra", "2b", 0, 0, 0], ["Ti", "2c", "1/3", "2/3", 0.25], ["Te", "2d", "2/3", "1/3", 0.25], ["O", "12i", 0.0057, 0.3975, 0.6572]], "relaxed_in": "r²SCAN", "before_relaxation": {"source": "a guess, made by putting other elements into another crystal's structure, with its cell estimated from like compounds, by learned potentials and a fit to DFT's volumes", "space_group": "P-31c", "cell": {"a": 5.298, "c": 11.626}, "sites": [["Ra", "2b", 0, 0, 0], ["Ti", "2c", "1/3", "2/3", 0.25], ["Te", "2d", "2/3", "1/3", 0.25], ["O", "12i", 0.0033, 0.398, 0.6547]]}}, "values": {"formation_energy_eV_per_atom": -2.422, "energy_above_hull_meV_per_atom": 0, "cohesive_energy_eV_per_atom": 5.25, "band_gap_eV": 2.87, "gap_is_direct": true, "least_direct_gap_eV": 2.87, "density_g_per_cm3": 5.84, "volume_Å3_per_atom": 15.71, "magnetic_order": "none", "formation_energy_with_spin_orbit_eV_per_atom": -2.414, "band_gap_with_spin_orbit_eV": 2.82, "least_direct_gap_with_spin_orbit_eV": 2.82, "dimensions_of_bonding": 3, "is_polar": false, "nearest_neighbours_Å": {"Te–O": 1.93, "Ti–O": 1.97, "Ra–O": 2.79}, "neighbours": {"Ra": "6 O at 2.79 Å [RaO₆ octahedron, angles 80 to 100°; 6 more O at 3.68 Å]", "Ti": "6 O at 1.97 Å [TiO₆ octahedron, angles 77 to 101°]", "Te": "6 O at 1.93 Å [TeO₆ octahedron, angles 79 to 101°]", "O": "1 Te at 1.93 Å, 1 Ti at 1.97 Å (Te–O–Ti 102°) and 1 Ra at 2.79 Å"}, "lowest_mixture_of_other_formulas": [{"formula": "RaTeO4", "space_group": "Pbcn", "share_of_atoms": 0.667, "formation_energy_eV_per_atom": -1.898, "structure_is_by_analogy": true}, {"formula": "TiO2", "space_group": "I4_1/amd", "share_of_atoms": 0.333, "formation_energy_eV_per_atom": -3.326, "structure_is_from": "the Materials Project"}], "energy_above_that_mixture_meV_per_atom": -48}, "notes_on_the_results": {"notes": ["Through its 6 O, Ra shares corners with 6 Ti and 6 Te. Through its 6 O, Ti shares edges with 3 Te, and corners with 6 Ra. Through its 6 O, Te shares edges with 3 Ti, and corners with 6 Ra.", "The formation energy is relative to bcc Ra, ω-Ti (lower in r²SCAN than its usual form), trigonal Te and O₂ molecules.", "The TiO₂ in the mixture lies 14 meV per atom below its usual form, which is in space group P4_2/mnm (COD 9001681).", "The relaxed crystal is itself among the listed phases, one built by analogy with a form of BaTiTeO₆.", "No moments survive from a start with parallel spins.", "The band gap is direct, at Γ."]}, "run_times": {"relaxation_and_ground_state": ["The learned potential PET-MAD, first guess at the structure, which DFT may not use (18 atoms): 12 s on 4 vCPUs (AMD EPYC).", "r²SCAN single point, 3 runs (18 atoms): from 15 s (32 k-points) to 51 s (48 k-points, spin-polarised) on 4 vCPUs (Intel Xeon), summing to 92 s.", "r²SCAN relaxation (18 atoms, 48 k-points, 8 steps): 1.8 min on 4 vCPUs (Intel Xeon).", "r²SCAN single point with band energies, 2 runs (18 atoms, 48 k-points): 16 s (bands at 3 k-points) and 39 s (bands at 35 k-points) on 4 vCPUs (Intel Xeon).", "r²SCAN+SOC single point with band energies (18 atoms, 32 k-points, bands at 6 k-points): 50 s on 16 vCPUs (Intel Xeon).", "Together these used 31 vCPU-minutes."]}}